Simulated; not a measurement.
{"material": "amorphous Sc₀.₉Y₀.₁O₁.₅ on GaN", "family": "amorphous insulators on GaN and silicon carbide", "design": {"channel": "GaN", "host": "Sc", "guest": "Y", "share": 0.1, "nitrogen": 0}, "what": "band alignment of amorphous Sc₀.₉Y₀.₁O₁.₅ on GaN(0001)", "method": "The line-up is the mean of 7 stacks in r²SCAN, and the insulator's edges are the median of 6 vibrating cells in dielectric-dependent PBE0. All were quenched with the learned potential PET-MAD. The channel's edges are HSE06's, with spin–orbit coupling. The code is our DFT code, but for the channel's lattice and spin–orbit shift and the permittivity, which are VASP's. The interfaces are abrupt, with no interlayer. A stack has a gap if r²SCAN gives it over 0.3 eV at its one k-point. The others are averaged in, and the barriers are unsound if they are the majority. VASP is version 6.6.1, in our patched build r9 for the channel, and our patched build r10 for the permittivity. Stacks and cells of the glass are tested by their structures, with limits of our own, and those that fail are left out of the means. A stack fails if no chain of bonds leads through its insulator, if it holds a molecule of N₂, or if it partly crystallised. A cell of the glass fails for either of the last two reasons, and also counts as partly crystallised if neighbouring cations' bond-order vectors q₆ overlap by over 0.5 on average. One with a bond between two anions is also run in r²SCAN on 2×2×2 k-points, and fails unless it has a gap of at least 0.5 eV there. Any that fail several tests are counted under only one. The method's own check against measurements was made without these tests. PET-MAD gives forces in two ways, as the gradient of its energy and by a quicker direct prediction, which needn't agree with it. The glass alone was quenched with the gradient. The stacks, and the glasses in the method's own check against measurements, were quenched with the direct forces. On average, the middles of the stacks' films are 84% as dense as the glass. The optical permittivity is from r²SCAN in VASP.", "check_against_measurements": {"summary": "Barriers for holes were compared with 18 photoemission values from three groups, mostly of simple oxides on GaN. A change of insulator within one group's values was 0.63 eV off, against 1.03 eV for predicting no change, but among the metal oxides alone it was hardly better than predicting no change. Barriers for electrons failed the same check (1.6 eV off, no better than no change), and oxynitrides, the interface's own dipole and the other properties are unchecked.", "properties": {"barrier for holes": {"bar": "missed, with an error in a change of 0.63 eV, where 0.5 was allowed and predicting no change gives 1.03", "least_change_taken_as_resolved": "0.65 eV"}}, "failed": {"barrier for electrons": "an error in a change of 1.63 eV, against a bar of 0.50 and 1.60 for predicting no change"}}, "known_limit": "Against 12 measured cases on GaN and SiC, ten of this method's conduction edges were within about 0.8 eV, as often high as low. MgO's was about 3 eV too low, and that of an oxide of Al and Ti 1.5 eV too high. So a change in the barrier for electrons between insulators was no better than predicting none.", "caveats": ["By our own rule, a cell is partly crystallised if its cations' strongest Bragg peak is over half a perfect crystal's. Glassy ones have 0.15 to 0.4 of it, and some lie between.", "The hybrid's gaps of these glasses can miss those of real films by about 2 eV either way. Silica's is 9.9 eV against a measured 8.9 (Afanas'ev and Stesmans, 2000), and MgO's barriers on GaN are 2.3 eV for holes and 0.1 for electrons, against a measured 1.2 and 2.8 (Supardan and colleagues, 2019)."], "percent_of_stacks_with_a_gap": null, "channel_gap_ev": 3.154, "values": {"electron_barrier_ev": null, "hole_barrier_ev": null, "insulator_gap_ev": 5.84, "density_g_cm3": 3.892, "optical_permittivity": 4.216}, "standard_errors_of_sampling": {"electron_barrier_ev": null, "hole_barrier_ev": null, "insulator_gap_ev": 0.062, "density_g_cm3": 0.016, "optical_permittivity": 0.02}, "tests_of_the_structures": {"stacks": {"calculated": 10, "passed": 7, "partly_crystallised": 3}, "cells_of_the_glass": {"calculated": 6, "passed": 6}}, "definitions": "The barrier for holes is the channel's valence edge less the insulator's, and that for electrons is the insulator's conduction edge less the channel's. By our own rule, the glass's valence edge passes over one filled level for every 20 anions, which in oxides usually puts it 0.2 to 0.7 eV under the highest, and with nitrogen can put it further. Its conduction edge passes over up to as many empty levels that are spread over fewer than ten atoms.", "notes_on_the_results": {"why_null": "Values of percent_of_stacks_with_a_gap, electron_barrier_ev and hole_barrier_ev that aren't known to be sound are left out."}, "run_times": ["r²SCAN and HSE06 on the channel's crystal in our DFT code (4 atoms): 11 s on 16 vCPUs (Intel Xeon).", "melt and quench of the insulator on the channel with PET-MAD, 10 runs (287 atoms): 735 to 1,824 s each on 16 vCPUs (AMD EPYC, Intel Xeon).", "r²SCAN relaxation of the stack in our DFT code, 10 runs (377 atoms): 282 to 968 s each on 16 vCPUs (AMD EPYC, Intel Xeon).", "melt, quench and vibrations of the glass with PET-MAD, on its energy's gradient, 6 runs (105 atoms): 3,135 to 3,228 s each on 4 vCPUs (AMD EPYC).", "r²SCAN relaxation of the glass in our DFT code, 6 runs (105 atoms): 88 to 279 s each on 16 vCPUs (AMD EPYC, Intel Xeon).", "levels of the glass in our DFT code, once with HSE06 and twice with dielectric-dependent PBE0, 6 runs (105 atoms): 255 to 567 s each on 16 vCPUs (AMD EPYC, Intel Xeon)."]}